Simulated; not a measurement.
{"formula": "LiYb4AuO8", "space_group": "Cmmm", "property": "Bader charges", "method": {"name": "r²SCAN, with Bader's analysis of the density", "program": "our DFT code", "known_error": "In our tests on over 100 crystals, our DFT code's and VASP's mean charges of an element differed by 0.01 e in the median, and by about 0.3 e at most, in perchlorates, where our DFT code's match a calculation with all the electrons."}, "notes": ["Sites are numbered by element in the order of the structure's list, and are given only where an element's atoms differ by 0.05 e or more.", "A Bader charge is not an oxidation state: in a salt it's usually smaller, and in an alloy it also counts how the atoms share the space.", "Our own script averages the atoms' charges, and gives any maximum of the density on a bond between two like atoms of a non-metal or metalloid to those atoms.", "The values leave out spin–orbit coupling.", "The remaining notes are on the crystal's structure and ground state.", "r²SCAN binds trivalent Yb too weakly, by about 0.6 eV for each Yb atom beyond its usual error, and divalent YbCl₂ by 0.4, in our tests against measurement. It also puts Yb's filled 4f levels too high, which narrows the gap of a compound of divalent Yb or closes it.", "Beside the open 4f shell of trivalent Ce, Eu or Yb, the gap in r²SCAN usually opens at the 4f levels, and was 4 to 8 times too narrow in our tests on five oxides.", "r²SCAN can choose the wrong magnetic order, or give one to a crystal that really has none."], "caution": "The crystal's structure or ground state is in some doubt; see the notes after the results.", "values": {"mean_charges_e": {"Li": 0.9, "Yb": 2.13, "Au": 1.03, "O": -1.31}, "charges_of_unlike_sites_e": {"O1": -1.38, "O2": -1.23}, "mean_basin_volumes_Å3": {"Li": 3.0, "Yb": 12.2, "Au": 16.2, "O": 12.6}}, "structure": {"cell": {"a": 5.447, "b": 11.378, "c": 5.446}, "sites": [["Li", "2a", 0, 0, 0], ["Yb", "4i", 0, 0.3485, 0], ["Yb", "4j", 0, 0.1517, 0.5], ["Au", "2c", 0.5, 0, 0.5], ["O", "8m", 0.25, 0.25, 0.2498], ["O", "8o", 0.2452, 0, 0.2452]], "relaxed_in": "r²SCAN", "starting_structure": "a guess, made by putting other elements into another crystal's structure, and relaxing or resizing it with learned potentials"}, "ground_state": {"method": "r²SCAN", "program": "our DFT code", "energy_above_hull_meV_per_atom": 72, "magnetic_order": "antiferromagnetic"}, "notes_on_the_results": {"notes": ["The remaining notes are on the crystal's structure and ground state.", "The ground state's band edges weren't searched for again with spin–orbit coupling, so its gap with that may be too wide."]}, "run_times": {"this_property": ["Our DFT code, r²SCAN single point with Bader charges (28 atoms, 128 k-points, spin-polarised): 59 s on 16 vCPUs (Intel Xeon)."]}}